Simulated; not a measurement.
{"formula": "Hf4PtN2", "space_group": "Cmcm", "property": "optical response and colour of a metal", "method": {"name": "r²SCAN", "program": "dft", "known_error": "In our tests on 21 metals, its reflectance near 633 nm missed the measured one by 4 percentage points in the median, but by 19 to 28 in copper, TiN and AuAl₂, and in an earlier test by 38 in VN."}, "notes": ["The spectrum is that of independent particles, without local fields or spin–orbit coupling. The free electrons' damping isn't calculated, but taken as 0.1 eV. The transitions between bands are smeared by 0.1 eV, and their lifetimes, which would smooth peaks and dips, are left out.", "A reflectance is a flat surface's at normal incidence, and the colour is that of its mirror reflection in daylight. They and ε are means over polarisations. The film is free-standing and has that mean ε, and the sunlight is AM1.5G. The sphere is far smaller than the wavelength, and a value for a range is a mean over photon energy.", "The lowest plasmon is taken as the first energy at which ε₁ rises through zero with an ε₂ under 2, or under 5 if that zero is sharp. The strongest peak of energy loss can lie far higher. Over 8 eV ε₁ often grazes zero, so the plasmon can be many eV wide, and another zero could have counted. Its energy hasn't been tested against measurement."], "values": {"unscreened_plasma_energy_of_free_electrons_eV": 3.69, "least_unscreened_plasma_energy_over_polarisations_eV": 2.26, "polarisation_of_plasmon_and_onset": "along a", "lowest_plasmon_eV": 16.75, "interband_onset_eV": null, "reflectance_percent": {"450 nm": 42, "550 nm": 48, "633 nm": 53, "650 nm": 53}, "permittivity_at_633_nm": {"ε1": 0.43, "ε2": 15}, "interband_ε2": {"0.5 eV": 52, "0.75 eV": 45, "1 eV": 28, "1.25 eV": 22, "1.5 eV": 17, "2 eV": 14, "3 eV": 10, "5 eV": 7.9}, "colour_CIELAB": {"L*": 76, "a*": 1, "b*": 7, "C*": 7}, "sunlight_absorbed_by_an_opaque_piece_percent": 46, "daylight_through_a_10_nm_film_percent": 33, "width_of_hyperbolic_range_eV": 0.11, "absorption_of_a_small_sphere_in_water_um2_per_um3": {"400 to 700 nm": 19, "700 to 1350 nm": 5.2}, "mean_interband_ε2_from_800_to_2500_nm": 32}, "structure": {"cell": {"a": 3.307, "b": 11.055, "c": 11.623}, "sites": [["Hf", "4a", 0, 0, 0], ["Hf", "4c", 0, 0.4215, 0.25], ["Hf", "8f", 0, 0.2649, 0.6076], ["Pt", "4c", 0, 0.1106, 0.25], ["N", "8f", 0, 0.3666, 0.0594]], "relaxed_in": "r²SCAN", "starting_structure": "a calculated one from the Alexandria database"}, "ground_state": {"method": "r²SCAN", "program": "dft", "energy_above_hull_meV_per_atom": 34, "magnetic_order": "none"}, "notes_on_the_results": {"notes": ["The free electrons' plasma energy is 3.69 eV (4.8 along a, 3.6 along b and 2.3 along c). The plasmon is given for light polarised along a, where the crystal conducts best. That polarisation's ε₁ first rises through zero at 2.96 eV, but with an ε₂ of 7.4 that is too damped to count as a plasmon. The lowest zero that is sharp, or has little loss, is the plasmon at 16.75 eV.", "For light polarised along a, the ε₂ of the transitions between bands is already over 1 at 0.3 eV, the lowest energy that is looked at, so no onset is given. A clear window, in which it stays under 1 just above the plasmon, is looked for only where the plasmon lies under 5 eV.", "At 633 nm, by axis, ε is −8.2 + 14i along a, −2.2 + 16i along b and 12 + 14i along c. Depending on the polarisation, it reflects 62% along a, 53% along b and 43% along c, a contrast of 19 points.", "The absorption of a small sphere of it in water has no strong, clear peak between 0.5 and 5 eV, but rises to 39 μm² per μm³ by 5 eV. The sphere's plasmon needs ε₁ near −3.5 and a small ε₂.", "From 1.37 eV to 1.48 eV the crystal is hyperbolic: ε₁ is negative for one polarisation and positive for another, and in both larger in size than ε₂. The loss matters least at 1.40 eV, where ε is −21 + 20i along a, −2.2 + 27i along b and 12 + 11i along c. Its lower end is set by the positive ε₁, and just beyond it ε is 11 + 11i along c. Its upper end is set by the negative ε₁, and just beyond it ε is −17 + 17i along a."]}, "run_times": {"this_property": ["r²SCAN single point with independent-particle optics (14 atoms, 324 k-points, 250 bands, k·p interpolation between the k-points): 7.1 min on 4 vCPUs (Intel Xeon)."]}}